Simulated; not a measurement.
{"formula": "Sc6NiTe2", "space_group": "P-62m", "property": "a calculation that gave no result", "of": {"calculation": "magnetocrystalline anisotropy", "settings": {"functional": "r2SCAN", "self-consistent": false}}, "method": {"name": "magnetocrystalline anisotropy, for the crystal as relaxed in r²SCAN", "program": "dft"}, "caution": "The crystal's structure or ground state is in some doubt; see the notes after the results.", "structure": {"cell": {"a": 7.749, "c": 3.747}, "sites": [["Sc", "3f", 0.3918, 0, 0], ["Sc", "3g", 0.7632, 0, 0.5], ["Ni", "1a", 0, 0, 0], ["Te", "2d", "1/3", "2/3", 0.5]], "relaxed_in": "r²SCAN", "starting_structure": "a calculated one from the Materials Project"}, "ground_state": {"method": "r²SCAN", "program": "dft", "energy_above_hull_meV_per_atom": 0, "magnetic_order": "ferromagnetic", "kind_of_order_is_decided_in_this_method": false}, "notes_on_the_results": {"notes": ["The anisotropy is not settled, since the spins' response to spin–orbit coupling could not be solved.", "The remaining notes are on the crystal's structure and ground state.", "The magnetic order is undecided, since the lowest states are too close to rank with confidence. DFT often gives a metal weak moments that the real one lacks, so this one's may not be real."]}, "run_times": {"this_calculation": ["r²SCAN single point with force-theorem magnetic anisotropy, stopped by an error (9 atoms, 250 k-points, spin-polarised): 70 s on 16 vCPUs (AMD EPYC)."]}}